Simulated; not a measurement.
{"formula": "SmCoSb2", "space_group": "P4/nmm", "property": "Mössbauer parameters", "of": {"nucleus": "121Sb"}, "method": {"name": "r²SCAN", "program": "our DFT code", "known_error": "In our tests its isomer shifts missed 16 measured ones by 0.5 mm/s on average, and its quadrupole couplings missed 83 measured ones of various elements, three of them Sb's, by 10% in the median."}, "notes": ["The parameters are for atoms at rest. Velocities are for the γ ray of 37.13 keV. The coupling is eQVzz, for the ground level's tabulated quadrupole moment Q of −543 mb (Stone, IAEA, INDC(NDS)-0833, 2021). A site's number counts its element's sites in the structure's order.", "The hyperfine field rests on the calculated magnetic order, leaves out its orbital and dipolar parts, and isn't given as a value. At Sb in Pd₂MnSb it was 15% too large (Phys. Rev. C 13, OSTI 7362589).", "The isomer shift is against InSb, from the density at the nucleus by a straight line that is fitted to the measured shifts of 16 sites. In our tests that line put InSb itself at +0.47 mm/s, and not at zero. How well it ranks similar crystals hasn't been tested. Any hyperfine field from the 4f moments of Sm is left out.", "Spin–orbit coupling is left out, which can move the gradients at and beside Sb. In our tests it moved some heavy elements' by next to nothing, and Bi's in Bi₂Se₃ by over half.", "The gradients are those of the magnetic state, whose order, uneven filling of the orbitals or slight distortion can give a site a gradient or an asymmetry that the structure's symmetry forbids.", "A range runs over a site's atoms, which the magnetic state makes differ.", "The remaining notes are on the crystal's structure and ground state.", "Sm is calculated as trivalent, with its 4f electrons held in the core, so their moment and levels are left out. Its PAW file is pslibrary's, regenerated with an added f projector that was set by agreement with VASP.", "r²SCAN puts the magnetic metals Cr, Fe and Co too low in energy beside many of their compounds, so one that has been made can seem unstable, most of all where that element is among its competing phases.", "The ground state's values with spin–orbit coupling are our DFT code's without it, plus the changes that VASP finds in r²SCAN, since our DFT code can't add it with our PAW files that hold 4f electrons in the core.", "r²SCAN can give a metal moments that are too large, or that the real one lacks, and can choose the wrong order."], "caution": "Some of these results are doubtful; see the notes after them.", "values": {"sites": {"Sb1": {"isomer_shift_mm_per_s": -1.31, "quadrupole_coupling_mm_per_s": 15.06, "Vzz_1e21_V_per_m2": -34.4, "asymmetry": 0.01, "Vzz_axis": "along c", "contact_hyperfine_field_T": null}, "Sb2": {"isomer_shift_mm_per_s": {"from": 1.65, "to": 1.71}, "quadrupole_coupling_mm_per_s": -1.83, "Vzz_1e21_V_per_m2": 4.18, "asymmetry": {"from": 0.19, "to": 0.76}, "Vzz_axis": "along c", "contact_hyperfine_field_T": null}}, "mean_isomer_shift_mm_per_s": 0.18}, "structure": {"origin_choice": 2, "cell": {"a": 4.362, "c": 9.681}, "sites": [["Sm", "2c", 0.25, 0.25, 0.2388], ["Co", "2a", 0.75, 0.25, 0], ["Sb", "2b", 0.75, 0.25, 0.5], ["Sb", "2c", 0.25, 0.25, 0.8643]], "relaxed_in": "r²SCAN", "starting_structure": "a calculated one from the Materials Project"}, "ground_state": {"method": "r²SCAN", "program": "our DFT code", "energy_above_hull_meV_per_atom": 88, "magnetic_order_without_4f_moments": "antiferromagnetic"}, "notes_on_the_results": {"notes": ["At Sb1 the calculation gives a contact hyperfine field of size 4.0 T.", "At Sb2, a coarser mesh of k-points changes the quadrupole coupling by 0.11 mm/s.", "At Sb2 the calculation gives a contact hyperfine field of size 0.0 to 5.6 T.", "By Löwdin's projections, Sb1's valence shell holds 1.69 s and 3.41 p electrons, of which the p orbital along the axis of Vzz holds 1.38 electrons, and the two across it 1.02 each on average; Sb2's valence shell holds 1.56 s and 3.77 p electrons, of which the p orbital along the axis of Vzz holds 1.24 electrons, and the two across it 1.26 each on average. These counts move charge from anions to cations, so they compare only between sites with like neighbours, and to about 0.03 electron. In our tests such counts followed large changes of a gradient, but not always those of about 10%. In a few test crystals an s electron was worth about −19 mm/s of shift, and a p electron +1.", "The remaining notes are on the crystal's structure and ground state.", "In its magnetic order, a distortion strains the crystal by up to 0.2% and shifts atoms by up to 0.04 Å, which is averaged out in the structure that is given."]}, "run_times": {"this_property": ["Our DFT code, r²SCAN single point with electric field gradients, 2 runs (32 atoms, spin-polarised): 95 s (90 k-points) and 2.1 min (144 k-points) on 16 vCPUs (AMD EPYC).", "Our DFT code, r²SCAN single point (32 atoms, 128 k-points, spin-polarised): 2.5 min on 16 vCPUs (AMD EPYC).", "Together these used 99 vCPU-minutes."]}}